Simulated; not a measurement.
{"formula": "SiO2", "space_group": "I-42d", "property": "Seebeck coefficient against doping and temperature", "of": {"carriers": "electrons"}, "method": {"name": "Boltzmann equation at a constant relaxation time, on r²SCAN's bands with spin–orbit coupling", "program": "The DFT code and BoltzTraP2 26.3.1"}, "notes": ["BoltzTraP2 interpolated the bands from 95 k-points that symmetry leaves distinct, and misses further points near the edges by about 1 meV.", "Each mass is that of one parabolic band with as many electrons and the same conductivity or Seebeck coefficient.", "The values without an axis are for grains of all orientations side by side.", "While one sign of carrier conducts, the coefficient depends on how the relaxation time changes with energy, and not on its length. The second set of values has scattering in proportion to the density of states, which in doped crystals missed measurements by more, nearly always falling short, and sometimes had the wrong sign.", "The highest power factor is sought among the dopings of 10¹⁷ to 10²¹ per cm³ that give the coefficient the carriers' own sign, and leave the Fermi level within 0.5 eV of the gap.", "Doping only moves the Fermi level in the static crystal's bands, which is crude at 10²¹ per cm³. Phonon drag and polarons are left out, and whether the crystal can be so doped or so heated isn't calculated.", "The remaining notes are on the crystal's structure and ground state.", "A real form can lie above another if it is made at high pressure or temperature. DFT can also misrank two forms, as r²SCAN puts rutile above anatase, and hcp Co above bcc.", "The gap in r²SCAN is typically 20 to 30% too narrow, by our tests."], "caution": "Some of these results are doubtful; see the notes after them.", "values": {"net_doping_per_cm3": [1e+18, 1e+19, 1e+20, 1e+21], "seebeck_coefficient_microvolt_per_K": {"300 K": [-416, -225, -75, null], "600 K": [-506, -310, -133, null], "900 K": [-560, -362, -176, null]}, "seebeck_coefficient_with_scattering_by_density_of_states_microvolt_per_K": {"300 K": [-368, -182, -50, null], "600 K": [-459, -265, -98, null], "900 K": [-512, -315, -135, null]}, "seebeck_coefficient_by_axis_microvolt_per_K": {"a": {"300 K": [-416, -225, -75, null], "600 K": [-506, -310, -133, null], "900 K": [-560, -362, -176, null]}, "c": {"300 K": [-416, -224, -75, null], "600 K": [-506, -310, -133, null], "900 K": [-559, -362, -176, null]}}, "conductivity_over_relaxation_time_1e18_per_ohm_m_s": {"300 K": [0.051, 0.51, 4.9, null], "600 K": [0.05, 0.5, 4.9, null], "900 K": [0.049, 0.49, 4.8, null]}, "conductivity_over_relaxation_time_by_axis_1e18_per_ohm_m_s": {"a": {"300 K": [0.051, 0.5, 4.9, null], "600 K": [0.05, 0.5, 4.9, null], "900 K": [0.049, 0.49, 4.8, null]}, "c": {"300 K": [0.051, 0.51, 4.9, null], "600 K": [0.05, 0.5, 4.9, null], "900 K": [0.049, 0.49, 4.8, null]}}, "fermi_level_above_the_conduction_band_bottom_eV": {"300 K": [-0.06, 0.01, 0.14, null], "600 K": [-0.17, -0.05, 0.12, null], "900 K": [-0.31, -0.13, 0.09, null]}, "conductivity_mass_in_electron_masses": {"300 K": [0.56, 0.56, 0.57, null], "600 K": [0.57, 0.57, 0.58, null], "900 K": [0.58, 0.58, 0.59, null]}, "seebeck_mass_in_electron_masses": {"300 K": [0.55, 0.55, 0.56, null], "600 K": [0.55, 0.55, 0.56, null], "900 K": [0.56, 0.56, 0.56, null]}, "highest_power_factor_over_relaxation_time_1e10_W_per_m_K2_s": {"300 K": 3.1, "600 K": 8.7, "900 K": 16}, "doping_at_that_power_factor_per_cm3": {"300 K": 4e+19, "600 K": 1e+20, "900 K": 2e+20}, "seebeck_coefficient_at_that_power_factor_microvolt_per_K": {"300 K": -130, "600 K": -131, "900 K": -131}, "gap_of_these_bands_eV": 6.54}, "structure": {"cell": {"a": 4.951, "c": 7.315}, "sites": [["Si", "4a", 0, 0, 0], ["O", "8d", 0.0972, 0.25, 0.125]], "relaxed_in": "r²SCAN", "starting_structure": "a calculated one from the Materials Project"}, "ground_state": {"method": "r²SCAN", "program": "dft", "energy_above_hull_meV_per_atom": 6, "magnetic_order": "none"}, "notes_on_the_results": {"notes": ["The bands have a gap of 6.54 eV, against a gap of 6.55 eV without spin–orbit coupling.", "Within 0.3 eV of their bottom, the conduction bands have minima at Γ (one valley).", "A null Seebeck coefficient at one doping is where the Fermi level would lie over 0.5 eV beyond the gap, which wasn't calculated.", "The remaining notes are on the crystal's structure and ground state.", "The crystal lies 6 meV per atom above another structure of this formula, a measured one (COD 9005017) in space group P3_221."], "on_the_method": {"known_error": "In our only tests with gaps over 1 eV in r²SCAN, on three oxides and TiCoSb, whose gaps reach 2.2 eV, it fell short of all 14 measured coefficients, typically by a third."}}, "run_times": {"this_property": ["r²SCAN+SOC single point with band energies, 3 runs (6 atoms, 5×5×5 k-mesh): from 10 s (bands at 16 k-points) to 15 s (bands at 50 k-points) on 4 vCPUs (AMD EPYC), summing to 38 s.", "BoltzTraP2, band interpolation and Boltzmann transport (6 atoms, 10 bands, 95 irreducible k-points): 7 s on 4 vCPUs (AMD EPYC).", "BoltzTraP2, band interpolation and search for valleys (6 atoms, 10 bands, 95 irreducible k-points): 3 s on 4 vCPUs (AMD EPYC).", "Together these used 3.2 vCPU-minutes."]}}